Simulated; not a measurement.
{"formula": "BaPbSn2Se4", "space_group": "P2/m", "property": "orbital make-up of the electronic states", "method": {"name": "r²SCAN+rVV10, with Löwdin's projections of the states", "program": "our DFT code", "known_error": "In our tests on 61 crystals, our DFT code and VASP agreed within 0.05 eV on a centre and 1 point on a share nine times in ten, but another choice of orbitals often changes a share by 10 to 60% of itself, and typically moves a centre by 0.1 eV, or by 0.3 for an early metal's d and 0.7 for a metal's p."}, "notes": ["Our DFT code projects the states on free atoms' orbitals, made orthogonal by Löwdin's method, and our own script averages over energy, so counts and shares are approximate.", "A shell's centre is the mean energy of the middle 80% of its filled states, over all its element's atoms, and its marks are the means around their 10% and 90% points. Its count includes its share of the bonds, so a formally empty shell has one too.", "Energies are from the valence-band top, and states are counted down to −17 eV. A shell may have gaps between its marks, so its centre is a mean and needn't be a level. Weight in a distant band can pull a mark far out, and the centre too.", "The shares of the highest filled and the lowest empty state are means over any states that are degenerate with them. Those within 0.3 eV can differ, since a flatter band nearby can outweigh that state.", "The rest of the states lies in shells that aren't named, such as most elements' outer s, or in no orbital, as between the atoms. Most metals' empty p shells aren't projected on, so their neighbours' counts and shares take in part of that weight.", "The empty d shell of Ba is projected on for the shares, and not for the counts.", "The d shell of Ba is wide enough to take in part of the neighbours' states, so its weight in the filled states can be too high.", "These states are calculated without spin–orbit coupling, which would split Ba 5p, Pb 6p, Se 4p and Sn 5p, and could mix or swap the make-up of the band edges.", "The remaining notes are on the crystal's structure and ground state.", "The ground state's two gaps alone don't show whether spin–orbit coupling has inverted the bands.", "Without spin–orbit coupling, the gap in r²SCAN+rVV10 of a compound of Pb, Bi or Po can be far wider than the real one, as it is in PbTe and Bi₂Te₃.", "With spin–orbit coupling a gap in r²SCAN+rVV10 is usually too narrow, unless the bands are inverted, so it needn't be nearer the real one than the gap without."], "values": {"filled_shells": {"Ba 5p": {"electrons_per_atom": 6.0, "centre_eV": -13.0, "lower_mark_eV": -13.8, "upper_mark_eV": -12.0}, "Pb 6s": {"electrons_per_atom": 1.9, "centre_eV": -7.94, "lower_mark_eV": -9.2, "upper_mark_eV": -2.8}, "Pb 6p": {"electrons_per_atom": 1.7, "centre_eV": null, "lower_mark_eV": null, "upper_mark_eV": -1.2}, "Sn 5s": {"electrons_per_atom": 1.9, "centre_eV": -5.68, "lower_mark_eV": -8.1, "upper_mark_eV": -0.6}, "Sn 5p": {"electrons_per_atom": 1.7, "centre_eV": null, "lower_mark_eV": null, "upper_mark_eV": -2.1}, "Se 4p": {"electrons_per_atom": 4.8, "centre_eV": -2.55, "lower_mark_eV": -5.2, "upper_mark_eV": -0.9}}, "shares_within_0.3_eV_of_the_valence_band_top_percent": {"Se 4p": 62, "Sn 5s": 26, "Ba 5d": 4, "Pb 6s": 2, "Sn 5p": 1, "Pb 6p": 1, "the rest": 4}, "shares_within_0.3_eV_of_the_conduction_band_bottom_percent": {"Sn 5p": 38, "Pb 6p": 37, "Se 4p": 6, "Sn 5s": 1, "Pb 6s": 1, "Ba 5d": 1, "the rest": 17}, "shares_of_the_highest_filled_state_percent": {"Se 4p": 55, "Sn 5s": 22, "Pb 6s": 13, "Ba 5d": 8, "the rest": 1}, "shares_of_the_lowest_empty_state_percent": {"Pb 6p": 43, "Sn 5p": 38, "the rest": 19}}, "structure": {"cell": {"a": 7.572, "b": 4.376, "c": 7.612, "beta": 109.3}, "sites": [["Ba", "1a", 0, 0, 0], ["Pb", "1e", 0.5, 0.5, 0], ["Sn", "1f", 0, 0.5, 0.5], ["Sn", "1g", 0.5, 0, 0.5], ["Se", "2m", 0.2519, 0, 0.7378], ["Se", "2n", 0.2611, 0.5, 0.267]], "relaxed_in": "r²SCAN+rVV10", "starting_structure": "a calculated one from the Alexandria database"}, "ground_state": {"method": "r²SCAN+rVV10", "program": "our DFT code", "energy_above_hull_meV_per_atom": 80, "magnetic_order": "none"}, "notes_on_the_results": {"notes": ["Part of Pb 6p lies far down, among the s bands, which pull its lower mark down to −11.5 eV, and can pull its centre too, which comes out at −3.69 eV, so neither is given as a value.", "Part of Sn 5p lies far down, among the s bands, which pull its lower mark down to −12.1 eV, and can pull its centre too, which comes out at −4.07 eV, so neither is given as a value.", "The highest energy at which Ba 5p holds most of the states is −13.10 eV, with no empty range between that and the next filled states."]}, "run_times": {"this_property": ["Our DFT code, r²SCAN+rVV10 single point with density of states, 2 runs (8 atoms, 112 k-points, 832-point k-mesh for the density of states): 36 to 52 s each on 16 vCPUs (Intel Xeon).", "Of these, the runs added for the analysis of the shells (methods run: r²SCAN+rVV10) used 9.6 vCPU-minutes.", "Of these, the runs added for the analysis of the band edges (methods run: r²SCAN+rVV10) used 14 vCPU-minutes.", "A calculation may also rest on runs that weren't added for it."]}}